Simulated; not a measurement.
{"formula": "Y2RuZn3", "space_group": "R-3m", "property": "Bader charges", "method": {"name": "r²SCAN, with Bader's analysis of the density", "program": "our DFT code", "known_error": "In our tests on over 100 crystals, our DFT code's and VASP's mean charges of an element differed by 0.01 e in the median, and by about 0.3 e at most, in perchlorates, where our DFT code's match a calculation with all the electrons."}, "notes": ["A Bader charge is not an oxidation state: in a salt it's usually smaller, and in an alloy it also counts how the atoms share the space.", "Our own script averages the atoms' charges, and gives any maximum of the density on a bond between two like atoms of a non-metal or metalloid to those atoms.", "Electrons between the atoms, as in an electride, count as an atom's unless the density has a maximum there."], "structure": {"cell": {"a": 5.296, "c": 13.432}, "sites": [["Y", "6c", 0, 0, 0.3729], ["Ru", "3a", 0, 0, 0], ["Zn", "9d", 0.5, 0, 0.5]], "relaxed_in": "r²SCAN", "starting_structure": "a calculated one from the Alexandria database"}, "values": {"mean_charges_e": {"Y": 1.51, "Ru": -1.36, "Zn": -0.55}, "mean_basin_volumes_Å3": {"Y": 15.9, "Ru": 23.7, "Zn": 17.7}}, "ground_state": {"method": "r²SCAN", "program": "our DFT code", "energy_above_hull_meV_per_atom": 9, "magnetic_order": "none"}, "run_times": {"this_property": ["Our DFT code, r²SCAN single point with Bader charges (6 atoms, 1,024 k-points): 20 s on 4 vCPUs (AMD EPYC)."]}}